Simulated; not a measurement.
{"material": "amorphous Al₈₈Nb₇Ti₅ oxide", "family": "optical oxide films and glasses", "design": {"base": "Al", "second": "Nb", "second_percent": 7, "third": "Ti", "third_percent": 5, "fourth": null, "fourth_percent": 0}, "nominal_atomic_percent": {"Al": 33.91, "Nb": 2.7, "O": 61.46, "Ti": 1.93}, "method": "One cell of this glass, which learned potentials quenched from the melt and DFT then relaxed. One cell's values scatter about the glass's. Springs kept the hot anions from pairing. So fast a quench leaves more disorder than a real glass has, and the composition may really crystallise or unmix. VASP then calculated the cells in r²SCAN+rVV10 at one k-point, without spin. A cell counts as relaxed if no force is over 0.15 eV/Å. A learned potential proposes how the ions follow a strain or a field, and directions in which it slides are pinned. That can leave one cell's modulus a fifth too high. The moduli are Voigt's averages, an upper bound. Neighbours are counted within 1.32 times the cation's usual distance to its three nearest anions, and their means are over the cations. The mean bond length averages each kind of bond's median. The formation energy is from the elements' crystals and molecules, whose runs had their own cutoff and k-meshes, with no correction. The electrons' responses are plain r²SCAN's. The spectrum is of independent electrons on a finer mesh, with the empty bands raised by HSE06's shift. Tauc's line is fitted where α is 30,000 to 200,000 per cm, and no gap is given where it ends well below the cells' lowest transitions. The index is at 633 nm, from ε∞ in a finite field, with that spectrum's dispersion.", "check_against_measurements": {"summary": "Against measurements on dense films and bulk glasses of oxides and oxynitrides, this method's mean error, and its root-mean-square error in a change, were: density 1% low and 5% (45 cases); Young's modulus 18% low and 21% (29 cases); index 1% high and 3% (34 cases); dielectric constant κ 3% low and 37% (76 cases); Tauc gap 13% low and 23% (31 cases, and 1 with no value). Over amorphous materials of all sorts, they were 1% high and 2% for 50 bond lengths, and 1% high and 13% for 53 coordination numbers. No formation energy or thermal conductivity was compared.", "properties": {"density": {"bar": "met", "least_change_taken_as_resolved": "12%"}, "Young's modulus": {"bar": "missed, with an error in a change of 21% (23% among films), against a bar of 11% and 64% for predicting no change", "least_change_taken_as_resolved": "26%"}, "refractive index": {"bar": "missed, with an error in a change of 4.1% among films, against a bar of 3.5% and 19% for predicting no change", "least_change_taken_as_resolved": "7%"}, "dielectric constant κ": {"bar": "missed, with an error in a change of 37% (45% among films), against a bar of 15% and 90% for predicting no change", "least_change_taken_as_resolved": "57%"}, "Tauc gap": {"bar": "missed, with an error in a change of 23%, against a bar of 9% and 39% for predicting no change", "least_change_taken_as_resolved": "26%"}, "mean bond length": {"bar": "missed, with an error in a change of 2.7% among films, against a bar of 2% and 22% for predicting no change", "least_change_taken_as_resolved": "4%"}, "mean coordination number": {"bar": "missed, with an error in a change of 13% (15% among films), against a bar of 10% and 69% for predicting no change", "least_change_taken_as_resolved": "17%"}}}, "atoms_in_the_cell": {"Al": 35, "Nb": 3, "O": 64, "Ti": 2}, "density_g_per_cm3": 3.409, "youngs_modulus_gpa": 140.356, "mean_coordination": 4.775, "mean_bond_length_angstrom": 1.836, "formation_energy_ev_per_atom": -3.174, "static_dielectric_constant": 10.508, "refractive_index": 1.775, "tauc_gap_ev": 4.427, "bulk_modulus_gpa": 127.209, "shear_modulus_gpa": 53.322, "electronic_dielectric_constant": 3.076, "hse06_gap_between_levels_at_gamma_ev": 4.3, "failures": [], "structure_from_the_learned_potential": {"cubic_cell_side_angstrom": 10.448, "positions_angstrom": {"Al": [[7.993, 0.427, 6.605], [2.564, 8.662, 8.614], [0.17, 6.136, 6.1], [8.968, 9.835, 2.116], [8.587, 2.557, 8.209], [9.645, 1.634, 4.102], [3.12, 5.351, 6.329], [9.555, 6.158, 3.791], [3.446, 7.468, 1.793], [1.569, 7.699, 4.256], [7.221, 8.376, 7.865], [5.768, 5.708, 5.254], [8.099, 8.14, 0.009], [7.78, 3.776, 2.474], [2.98, 0.904, 9.91], [1.198, 3.894, 4.499], [2.283, 6.061, 9.665], [0.761, 0.586, 1.398], [0.291, 0.686, 8.675], [9.422, 9.106, 5.098], [0.51, 7.623, 1.396], [7.144, 3.079, 5.265], [5.248, 1.848, 1.366], [1.467, 2.818, 7.441], [5.231, 9.367, 10.388], [10.082, 6.805, 9.075], [5.038, 10.146, 7.461], [4.758, 3.726, 3.742], [6.947, 3.837, 10.144], [3.77, 3.642, 9.444], [7.976, 5.35, 7.442], [3.65, 10.021, 2.67], [7.428, 0.489, 9.758], [5.088, 0.795, 4.619], [2.696, 4.044, 1.804]], "Nb": [[2.22, 10.435, 5.795], [0.036, 3.454, 0.011], [6.533, 6.334, 2.197]], "O": [[9.624, 7.139, 0.379], [2.522, 2.449, 8.796], [10.224, 4.903, 4.868], [0.225, 9.324, 1.634], [5.69, 8.645, 6.766], [1.854, 6.562, 5.673], [7.587, 2.194, 9.607], [9.625, 7.278, 5.182], [7.13, 4.748, 5.984], [2.754, 8.339, 3.159], [4.644, 6.29, 2.145], [4.276, 8.921, 1.296], [1.209, 1.094, 7.009], [1.296, 7.361, 8.701], [4.94, 9.36, 4.212], [0.174, 1.38, 10.331], [9.772, 0.958, 2.472], [6.826, 6.56, 7.895], [2.856, 0.43, 4.117], [1.661, 10.123, 9.213], [6.671, 0.319, 5.331], [4.087, 3.132, 2.291], [9.685, 5.886, 7.518], [1.91, 3.962, 6.197], [4.196, 4.857, 4.941], [8.372, 5.508, 2.772], [9.04, 3.689, 1.058], [7.259, 7.912, 1.615], [0.585, 5.173, 9.779], [2.78, 9.03, 6.885], [6.427, 8.344, 9.615], [6.86, 5.431, 0.622], [9.354, 0.459, 5.37], [6.286, 4.576, 3.477], [6.012, 0.401, 0.395], [4.14, 0.675, 6.288], [0.745, 2.267, 4.425], [8.765, 8.03, 8.777], [3.089, 4.752, 0.228], [4.106, 9.993, 9.058], [10.373, 2.898, 8.345], [4.685, 6.254, 6.683], [4.986, 0.817, 2.782], [5.503, 2.542, 4.815], [8.138, 4.266, 8.767], [2.53, 0.465, 1.255], [4.238, 2.142, 10.355], [2.105, 4.698, 3.28], [0.45, 6.984, 3.029], [8.13, 8.99, 6.382], [6.447, 7.05, 4.338], [9.068, 0.637, 8.186], [5.417, 4.375, 9.144], [8.418, 9.888, 0.403], [3.773, 7.326, 9.232], [6.612, 2.991, 1.348], [0.867, 9.178, 5.01], [3.135, 5.072, 8.207], [8.408, 9.138, 3.622], [6.715, 0.016, 8.104], [8.27, 2.791, 3.899], [2.062, 7.08, 0.784], [7.855, 2.287, 6.652], [1.284, 3.093, 1.289]], "Ti": [[5.039, 6.166, 8.457], [6.431, 8.851, 4.988]]}}, "structure_relaxed_by_dft": {"cubic_cell_side_angstrom": 10.45, "positions_angstrom": {"Al": [[7.995, 0.431, 6.613], [2.561, 8.666, 8.607], [0.172, 6.131, 6.114], [8.961, 9.827, 2.12], [8.592, 2.557, 8.216], [9.649, 1.632, 4.104], [3.124, 5.36, 6.322], [9.553, 6.167, 3.808], [3.447, 7.467, 1.8], [1.567, 7.7, 4.26], [7.219, 8.37, 7.872], [5.771, 5.697, 5.236], [8.11, 8.147, 0.006], [7.782, 3.78, 2.478], [2.975, 0.904, 9.906], [1.2, 3.9, 4.492], [2.288, 6.057, 9.666], [0.747, 0.567, 1.392], [0.295, 0.695, 8.675], [9.427, 9.106, 5.105], [0.51, 7.614, 1.397], [7.144, 3.082, 5.268], [5.249, 1.85, 1.362], [1.461, 2.828, 7.435], [5.232, 9.375, 10.391], [10.089, 6.798, 9.078], [5.038, 10.154, 7.461], [4.757, 3.721, 3.745], [6.954, 3.829, 10.155], [3.773, 3.634, 9.44], [7.972, 5.349, 7.451], [3.63, 10.029, 2.656], [7.432, 0.486, 9.76], [5.092, 0.786, 4.605], [2.704, 4.058, 1.798]], "Nb": [[2.218, 0.0, 5.787], [0.026, 3.454, 0.014], [6.545, 6.35, 2.205]], "O": [[9.626, 7.135, 0.377], [2.524, 2.448, 8.784], [10.23, 4.905, 4.874], [0.219, 9.313, 1.633], [5.686, 8.643, 6.784], [1.855, 6.568, 5.678], [7.614, 2.191, 9.628], [9.631, 7.281, 5.202], [7.128, 4.751, 5.992], [2.753, 8.342, 3.162], [4.656, 6.305, 2.164], [4.268, 8.923, 1.289], [1.203, 1.101, 7.008], [1.301, 7.36, 8.704], [4.95, 9.358, 4.217], [0.174, 1.382, 10.336], [9.775, 0.948, 2.477], [6.818, 6.554, 7.922], [2.844, 0.428, 4.1], [1.659, 10.126, 9.208], [6.669, 0.312, 5.335], [4.09, 3.14, 2.289], [9.682, 5.879, 7.528], [1.91, 3.971, 6.193], [4.191, 4.85, 4.94], [8.37, 5.515, 2.789], [9.041, 3.702, 1.083], [7.266, 7.929, 1.611], [0.592, 5.17, 9.781], [2.77, 9.04, 6.879], [6.451, 8.384, 9.616], [6.861, 5.418, 0.638], [9.35, 0.456, 5.371], [6.286, 4.578, 3.486], [6.011, 0.409, 0.39], [4.135, 0.669, 6.274], [0.749, 2.268, 4.43], [8.77, 8.02, 8.771], [3.109, 4.758, 0.221], [4.106, 9.994, 9.056], [10.376, 2.892, 8.349], [4.697, 6.254, 6.671], [4.972, 0.814, 2.772], [5.508, 2.534, 4.812], [8.141, 4.267, 8.778], [2.515, 0.461, 1.246], [4.23, 2.14, 10.359], [2.095, 4.71, 3.269], [0.442, 6.991, 3.035], [8.125, 8.992, 6.391], [6.458, 7.049, 4.345], [9.07, 0.639, 8.184], [5.423, 4.353, 9.136], [8.432, 9.895, 0.4], [3.785, 7.328, 9.219], [6.616, 2.987, 1.356], [0.864, 9.182, 5.007], [3.14, 5.073, 8.201], [8.412, 9.129, 3.63], [6.708, 0.048, 8.094], [8.274, 2.788, 3.907], [2.064, 7.075, 0.786], [7.854, 2.292, 6.658], [1.297, 3.117, 1.268]], "Ti": [[5.034, 6.148, 8.446], [6.439, 8.851, 4.999]]}}, "run_times": ["melt and quench on the learned potential PET-MAD-S 1.6 (with VASP's single points, to correct its pressure), 6 runs (98 to 104 atoms): 5,144 to 6,504 s each on 4 vCPUs (AMD EPYC).", "r²SCAN+rVV10 relaxation in VASP, 6 runs (98 to 104 atoms): 306 to 693 s each on 16 vCPUs (AMD EPYC, Intel Xeon).", "r²SCAN response to a field in VASP, 4 runs (98 to 104 atoms): 586 to 1,957 s each on 16 vCPUs (AMD EPYC, Intel Xeon).", "r²SCAN+rVV10 force constants in VASP, 4 runs (98 to 104 atoms): 557 to 873 s each on 16 vCPUs (AMD EPYC, Intel Xeon).", "r²SCAN+rVV10 elastic constants in VASP, 6 runs (98 to 104 atoms): 736 to 1,431 s each on 16 vCPUs (AMD EPYC).", "HSE06 levels in VASP, 4 runs (98 to 104 atoms): 94 to 172 s each on 16 vCPUs (AMD EPYC, Intel Xeon).", "r²SCAN optical spectrum in VASP, 4 runs (98 to 104 atoms): 450 to 727 s each on 16 vCPUs (AMD EPYC)."]}